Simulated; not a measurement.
{"material": "amorphous SiO₂/largely crystalline HfO₂ with an oxide layer of 75% Ac and 25% Pm", "family": "dipole layers between amorphous silica and largely crystalline hafnia", "design": {"dopant": "Ac", "codopant": "Pm", "share": 25}, "added_cations_1e14_per_cm2": {"Ac": 5.44, "Pm": 1.81}, "method": "Learned potentials made this structure. NEP89 quenched the two films, and PET-MAD relaxed them, and then, with every mass set to 25 u, melted the middle of the stack at 5000 K, held it at 3200 K for 4.5 ps, cooled it to 1400 K in 9 ps and then to 100 K, and relaxed it. r²SCAN in our DFT code at 500 eV (PAW, Γ point, dipole correction) then relaxed it for up to 12 steps, towards 0.12 eV/Å. Atoms tagged 0 stayed where the potentials put them, and those tagged 2 moved as one body. The undoped stacks' and crystalline oxides' values were calculated beforehand in our DFT code, with the same PAW files. A threshold shift is the vacuum step of a blank, which is the same stack with a layer of HfO₂, less this stack's. The learned potential is poor for open 4f shells, so it melted La in place of Pm, and only the DFT relaxation tells the two apart. There Pm is trivalent, with its 4f electrons held in the core, so their levels are left out of the gap.", "check_against_measurements": "This method missed its check: for six elements, differences between mean shifts were 0.32 V off, where 0.25 was allowed and predicting no change gives 0.44. That supports a large change's direction, and not its size. The other quantities are unchecked. No measured shift was compared for Ac. No measured shift was compared for Pm.", "limits": "There is no silicon channel, gate metal or fixed charge, and the layer was put at the interface by hand. The potentials have no explicit long-range electrostatics. PET-MAD's energies favour large dipoles more than r²SCAN's do, so it probably exaggerates differences between layers. The slab's free faces can set its gap. The melt's height is fixed by an assumed volume for each oxide, which the added thickness mostly repeats.", "note": "This is one small glass. Its step scatters from glass to glass by 0.6 to 1.2 V, depending on the layer, so only the mean of many is a prediction. A state's shares are as our DFT code divides it among the atoms, and another division would give other shares.", "caution": "Some of these results are doubtful; see the notes after them.", "zero_of_the_shifts": "The blank only adds HfO₂ to HfO₂, which should shift nothing, yet its vacuum step lies 0.26 ± 0.05 V from that of the stack with no layer, for an unknown cause. So the zero of these shifts is unsure by about that much, and those from the blank were mostly more negative than the measured ones.", "threshold_shift_of_all_cells_V": {"mean": -0.536, "standard_error": 0.059, "cells": 127, "mean_from_the_stack_with_no_layer": -0.267}, "r2SCAN": {"vacuum_step_hafnia_less_silica_eV": -0.979, "slab_gap_eV": 4.098, "highest_filled_state_shares": {"O": 0.94, "Si": 0.0, "Hf": 0.05, "Ac": 0.0, "Pm": 0.0}, "lowest_empty_state_shares": {"O": 0.45, "Si": 0.01, "Hf": 0.53, "Ac": 0.01, "Pm": 0.0}, "threshold_shift_V": -0.666, "largest_force_left_eV_per_angstrom": 0.618, "dopants": {"Ac": {"effective_coordination_number": 5.92, "oxygen_bond_angstrom": 2.564, "share_of_its_oxygens_on_Si": 0.61, "share_of_its_oxygens_on_Hf": 0.5}, "Pm": {"effective_coordination_number": 6.04, "oxygen_bond_angstrom": 2.397, "share_of_its_oxygens_on_Si": 0.62, "share_of_its_oxygens_on_Hf": 0.54}}, "Si_O_Si_bridges": 38, "oxygens_on_one_Si": 20, "O_O_bonds": 0}, "structure_from_the_learned_potentials": {"cell_angstrom": [10.5, 10.5, 30.0], "elements": "O O O O O O Si Si Si O O O Si O Si Si Si Si O O O O O Si O O O Si O O Si O O O Si O O O Si O O Si O O O O O Si Si O Si O O O O O Si O O Si O Si O Si Si Si O O Si O O O O Hf Hf O Hf Hf O O Hf O O O Hf O O O O O O O Hf O Hf O O O O O Hf Hf O O O Hf Hf Hf O Hf O Hf O O O Hf O Hf O O O O O Hf O O O O O Hf O O Hf O Hf O O O Hf O O Hf Hf O Ac Ac Pm O Ac O O Pm O Ac O Ac O O Ac O O O O O", "tags": "11001100000011010001100001110101101101101100000100001011100001010101011112222112122221212122212121222122211211112112121221211112221211111111221211111111111111111111", "positions_angstrom": [[4.289, 5.619, 13.838], [2.832, 4.792, 10.248], [2.245, 6.961, 6.082], [9.739, 0.756, 5.295], [8.229, 10.348, 12.648], [6.589, 10.329, 10.481], [4.377, 3.445, 6.863], [8.325, 4.834, 6.643], [2.793, 5.748, 7.01], [3.972, 4.904, 6.231], [1.731, 2.239, 8.933], [9.006, 8.667, 5.623], [5.924, 5.433, 14.001], [6.359, 6.936, 14.59], [6.05, 4.673, 8.871], [6.862, 9.786, 11.996], [5.438, 9.182, 6.699], [8.047, 7.608, 6.42], [8.058, 1.578, 7.066], [0.319, 9.635, 13.7], [6.486, 5.289, 12.434], [2.16, 9.079, 7.832], [0.265, 2.458, 6.872], [9.608, 6.411, 8.654], [4.755, 3.789, 8.423], [7.038, 4.104, 10.023], [3.378, 7.564, 10.642], [7.152, 0.572, 15.692], [3.973, 8.956, 6.024], [8.834, 4.135, 11.976], [6.451, 1.424, 6.944], [5.454, 10.109, 12.766], [2.751, 2.452, 11.492], [10.213, 9.863, 7.502], [10.149, 4.99, 11.439], [0.533, 3.749, 10.814], [1.187, 9.284, 5.425], [5.305, 5.885, 9.74], [2.74, 9.17, 10.567], [9.506, 5.06, 7.756], [9.628, 6.003, 10.238], [1.918, 9.455, 13.717], [5.422, 9.258, 8.342], [1.712, 4.614, 7.482], [3.032, 2.526, 6.749], [6.487, 8.022, 6.293], [5.645, 2.652, 6.231], [3.69, 6.116, 9.811], [9.346, 2.083, 6.206], [3.34, 6.514, 8.322], [2.411, 8.58, 6.296], [6.914, 4.845, 7.49], [6.995, 8.182, 12.204], [8.411, 7.38, 8.029], [2.59, 9.405, 12.177], [8.619, 1.231, 15.315], [2.039, 3.273, 10.341], [0.404, 7.352, 8.426], [8.251, 6.157, 5.706], [1.647, 2.975, 7.504], [6.047, 0.08, 6.14], [2.309, 4.397, 18.036], [5.942, 1.275, 8.476], [7.218, 4.032, 11.651], [10.173, 9.781, 5.881], [5.431, 10.472, 9.371], [8.738, 3.546, 5.722], [3.919, 10.237, 10.087], [0.667, 8.96, 8.446], [6.784, 2.605, 12.199], [1.198, 9.329, 9.992], [2.713, 0.232, 14.368], [2.186, 1.773, 20.188], [1.956, 4.404, 23.173], [8.953, 4.398, 23.179], [0.204, 0.263, 22.881], [0.209, 6.988, 24.274], [7.183, 8.415, 20.478], [6.755, 8.929, 18.528], [7.207, 5.513, 22.894], [0.207, 7.932, 20.504], [7.207, 0.264, 22.888], [5.458, 5.844, 24.705], [0.188, 2.985, 22.69], [3.705, 1.735, 24.274], [8.941, 3.729, 20.872], [1.954, 0.595, 24.691], [2.888, 5.532, 17.036], [5.453, 3.032, 24.658], [9.542, 6.754, 19.419], [1.964, 8.288, 24.637], [3.723, 8.237, 22.685], [0.2, 1.736, 24.273], [9.09, 4.346, 17.003], [3.714, 6.99, 24.273], [5.422, 9.278, 20.977], [8.96, 8.285, 24.651], [5.457, 1.706, 20.006], [1.96, 5.848, 24.697], [1.948, 3.034, 24.64], [5.46, 9.65, 23.169], [9.662, 6.128, 17.504], [8.956, 0.59, 24.699], [3.709, 0.264, 22.879], [5.464, 8.286, 24.649], [6.99, 3.056, 20.479], [6.541, 7.873, 16.726], [5.459, 4.399, 23.182], [1.947, 7.04, 20.697], [1.38, 0.192, 19.181], [2.087, 4.097, 21.155], [5.174, 10.458, 18.246], [5.451, 0.59, 24.696], [0.732, 8.819, 18.752], [1.333, 0.461, 17.178], [7.203, 1.736, 24.281], [10.324, 1.617, 19.332], [8.955, 9.649, 23.172], [5.427, 4.219, 21.035], [8.962, 5.842, 24.703], [3.713, 2.985, 22.692], [6.715, 6.556, 20.28], [3.711, 5.512, 22.889], [3.431, 8.366, 20.602], [6.852, 0.938, 17.289], [4.095, 7.15, 19.162], [4.833, 9.053, 16.788], [8.947, 3.033, 24.656], [7.201, 2.983, 22.696], [1.958, 9.654, 23.165], [8.978, 9.188, 20.996], [0.206, 5.51, 22.888], [5.395, 5.637, 19.211], [1.779, 9.613, 21.038], [0.384, 3.217, 20.474], [6.715, 3.963, 18.803], [3.371, 9.809, 19.02], [5.866, 6.103, 17.335], [2.492, 1.565, 15.894], [4.082, 1.294, 17.206], [0.203, 8.235, 22.688], [7.212, 6.99, 24.28], [3.73, 2.859, 20.629], [7.213, 8.234, 22.69], [4.616, 1.879, 12.989], [5.577, 3.25, 16.665], [4.661, 7.926, 13.049], [2.532, 8.11, 14.428], [1.948, 4.936, 14.648], [3.698, 4.069, 18.928], [3.578, 3.001, 14.928], [9.915, 2.333, 17.041], [7.272, 9.464, 15.407], [2.542, 7.981, 17.114], [0.315, 5.675, 12.728], [9.638, 1.651, 13.212], [0.643, 6.518, 16.255], [5.996, 1.372, 14.933], [8.789, 8.11, 13.974], [8.47, 7.326, 16.453], [6.487, 4.213, 14.804], [0.897, 4.514, 18.878], [0.724, 2.413, 14.848], [1.883, 3.186, 17.045]]}, "structure_after_r2SCAN": {"cell_angstrom": [10.5, 10.5, 30.0], "elements": "O O O O O O Si Si Si O O O Si O Si Si Si Si O O O O O Si O O O Si O O Si O O O Si O O O Si O O Si O O O O O Si Si O Si O O O O O Si O O Si O Si O Si Si Si O O Si O O O O Hf Hf O Hf Hf O O Hf O O O Hf O O O O O O O Hf O Hf O O O O O Hf Hf O O O Hf Hf Hf O Hf O Hf O O O Hf O Hf O O O O O Hf O O O O O Hf O O Hf O Hf O O O Hf O O Hf Hf O Ac Ac Pm O Ac O O Pm O Ac O Ac O O Ac O O O O O", "tags": "11001100000011010001100001110101101101101100000100001011100001010101011112222112122221212122212121222122211211112112121221211112221211111111221211111111111111111111", "positions_angstrom": [[4.081, 6.039, 13.167], [2.94, 4.778, 10.226], [2.245, 6.961, 6.082], [9.739, 0.756, 5.295], [7.965, 10.086, 12.628], [6.47, 10.284, 10.486], [4.377, 3.445, 6.863], [8.325, 4.834, 6.643], [2.793, 5.748, 7.01], [3.972, 4.904, 6.231], [1.731, 2.239, 8.933], [9.006, 8.667, 5.623], [5.565, 5.537, 13.588], [6.077, 6.777, 14.573], [6.05, 4.673, 8.871], [6.545, 9.669, 11.99], [5.438, 9.182, 6.699], [8.047, 7.608, 6.42], [8.058, 1.578, 7.066], [0.033, 9.56, 13.464], [6.676, 5.304, 12.359], [2.16, 9.079, 7.832], [0.265, 2.458, 6.872], [9.608, 6.411, 8.654], [4.755, 3.789, 8.423], [7.014, 4.02, 9.987], [3.343, 7.6, 10.533], [6.88, 0.368, 15.568], [3.973, 8.956, 6.024], [8.9, 4.007, 11.834], [6.451, 1.424, 6.944], [5.184, 10.186, 12.692], [2.529, 2.517, 11.515], [10.213, 9.863, 7.502], [10.084, 5.026, 11.324], [0.534, 3.98, 10.532], [1.187, 9.284, 5.425], [5.353, 5.915, 9.695], [2.712, 9.129, 10.554], [9.506, 5.06, 7.756], [9.458, 6.081, 10.224], [1.61, 9.331, 13.576], [5.422, 9.258, 8.342], [1.712, 4.614, 7.482], [3.032, 2.526, 6.749], [6.487, 8.022, 6.293], [5.645, 2.652, 6.231], [3.735, 6.164, 9.826], [9.346, 2.083, 6.206], [3.34, 6.514, 8.322], [2.411, 8.58, 6.296], [6.914, 4.845, 7.49], [6.505, 8.088, 12.278], [8.411, 7.38, 8.029], [2.469, 9.266, 12.158], [8.403, 0.902, 15.279], [2.019, 3.353, 10.282], [0.404, 7.352, 8.426], [8.251, 6.157, 5.706], [1.647, 2.975, 7.504], [6.047, 0.08, 6.14], [1.844, 4.245, 17.814], [5.942, 1.275, 8.476], [7.275, 3.974, 11.604], [10.173, 9.781, 5.881], [5.346, 10.474, 9.36], [8.738, 3.546, 5.722], [3.825, 10.276, 10.038], [0.667, 8.96, 8.446], [6.858, 2.551, 12.178], [1.152, 9.356, 9.976], [2.474, 0.047, 14.264], [1.637, 1.566, 20.004], [1.419, 4.157, 22.924], [8.416, 4.15, 22.931], [-0.333, 0.015, 22.633], [-0.328, 6.74, 24.026], [6.655, 8.202, 20.26], [6.218, 8.728, 18.333], [6.67, 5.266, 22.646], [-0.318, 7.761, 20.227], [6.67, 0.016, 22.64], [4.921, 5.596, 24.457], [-0.349, 2.737, 22.442], [3.168, 1.487, 24.026], [8.427, 3.487, 20.653], [1.417, 0.347, 24.443], [2.444, 5.388, 16.844], [4.916, 2.785, 24.41], [9.061, 6.516, 19.199], [1.427, 8.04, 24.389], [3.186, 7.989, 22.437], [-0.337, 1.488, 24.025], [8.467, 4.059, 16.742], [3.177, 6.742, 24.025], [4.901, 9.061, 20.787], [8.422, 8.037, 24.403], [4.918, 1.482, 19.76], [1.423, 5.6, 24.449], [1.41, 2.787, 24.392], [4.922, 9.402, 22.921], [9.19, 5.778, 17.318], [8.418, 0.342, 24.45], [3.171, 0.016, 22.631], [4.927, 8.038, 24.4], [6.465, 2.781, 20.253], [6.181, 7.599, 16.604], [4.922, 4.151, 22.933], [1.441, 6.882, 20.312], [0.874, 0.041, 18.883], [1.545, 3.896, 20.902], [4.696, 10.26, 17.897], [4.913, 0.342, 24.448], [0.132, 8.715, 18.509], [0.966, 0.31, 16.917], [6.666, 1.488, 24.033], [9.84, 1.485, 18.963], [8.418, 9.401, 22.924], [4.902, 3.984, 20.817], [8.425, 5.595, 24.454], [3.176, 2.738, 22.444], [6.23, 6.339, 20.096], [3.174, 5.264, 22.641], [2.941, 8.21, 20.338], [6.456, 0.68, 17.141], [3.678, 6.999, 18.943], [4.395, 8.804, 16.378], [8.409, 2.785, 24.408], [6.664, 2.735, 22.448], [1.42, 9.406, 22.917], [8.442, 8.982, 20.766], [-0.332, 5.263, 22.64], [4.9, 5.43, 19.036], [1.279, 9.417, 20.786], [-0.141, 3.033, 20.192], [6.243, 3.78, 18.646], [2.887, 9.624, 18.724], [5.458, 5.848, 17.174], [2.138, 1.493, 15.632], [3.734, 1.179, 16.92], [-0.334, 7.988, 22.44], [6.674, 6.742, 24.032], [3.21, 2.632, 20.375], [6.676, 7.986, 22.442], [4.519, 2.002, 12.851], [5.357, 3.144, 16.416], [4.458, 8.324, 13.705], [2.075, 7.978, 14.389], [1.689, 4.952, 14.387], [3.19, 3.922, 18.756], [3.184, 2.966, 14.757], [9.643, 2.182, 16.72], [6.793, 9.263, 15.215], [1.963, 7.814, 16.94], [0.14, 5.766, 12.619], [9.343, 1.45, 13.02], [0.134, 6.201, 16.042], [5.866, 1.326, 14.776], [8.471, 7.921, 13.847], [8.094, 7.16, 16.372], [5.526, 4.12, 14.3], [0.37, 4.391, 18.584], [0.382, 2.305, 14.667], [1.451, 2.969, 16.928]]}, "notes_on_the_results": {"known_limit": "Where our DFT code holds a lanthanide's 4f shell in the core, it uses pslibrary's PAW files with an added f projector. That projector was set by agreement with VASP, so a repeat in VASP isn't wholly independent. "}, "run_times": ["melt and quench of 2 cells with the learned potential PET-MAD, 64 runs (164 atoms): 2,032 to 6,404 s each on 4 vCPUs (AMD EPYC, Intel Xeon).", "r²SCAN relaxation in our DFT code, 127 runs (164 atoms): 385 to 2,608 s each on 16 vCPUs (AMD EPYC, Intel Xeon).", "HSE06 single point in our DFT code, 4 runs (164 atoms): 927 to 1,540 s each on 16 vCPUs (AMD EPYC)."]}